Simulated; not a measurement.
{"material": "amorphous SiO₂/largely crystalline HfO₂ with an oxide layer of 50% La and 50% Y", "family": "dipole layers between amorphous silica and largely crystalline hafnia", "design": {"dopant": "Y", "codopant": "La", "share": 50}, "added_cations_1e14_per_cm2": {"La": 3.63, "Y": 3.63}, "method": "Learned potentials made this structure. NEP89 quenched the two films, and PET-MAD relaxed them, and then, with every mass set to 25 u, melted the middle of the stack at 5000 K, held it at 3200 K for 4.5 ps, cooled it to 1400 K in 9 ps and then to 100 K, and relaxed it. r²SCAN at 500 eV (PAW, Γ point, dipole correction) then relaxed it for up to 12 steps, towards 0.12 eV/Å. Atoms tagged 0 stayed where the potentials put them, and those tagged 2 moved as one body. The undoped stacks' and crystalline oxides' values were calculated beforehand in the DFT code, with the same PAW files. A threshold shift is the vacuum step of a blank, which is the same stack with a layer of HfO₂, less this stack's.", "check_against_measurements": "This method missed its check: for six elements, differences between mean shifts were 0.32 V off, where 0.25 was allowed and predicting no change gives 0.44. That supports a large change's direction, and not its size. The other quantities are unchecked. Measured with Y alone, in other stacks: −0.14 V for 0.1 nm of its oxide, and −0.22 V for 0.7 nm (Zheng et al., IEEE Transactions on Electron Devices, 2022).", "limits": "There is no silicon channel, gate metal or fixed charge, and the layer was put at the interface by hand. The potentials have no explicit long-range electrostatics. PET-MAD's energies favour large dipoles more than r²SCAN's do, so it probably exaggerates differences between layers. The slab's free faces can set its gap. The melt's height is fixed by an assumed volume for each oxide, which the added thickness mostly repeats.", "note": "This is one small glass. Its step scatters from glass to glass by 0.6 to 1.2 V, depending on the layer, so only the mean of many is a prediction. A state's shares are as the DFT code divides it among the atoms, and another division would give other shares.", "zero_of_the_shifts": "The blank only adds HfO₂ to HfO₂, which should shift nothing, yet its vacuum step lies 0.26 ± 0.05 V from that of the stack with no layer, for an unknown cause. So the zero of these shifts is unsure by about that much, and those from the blank were mostly more negative than the measured ones.", "threshold_shift_of_all_cells_V": {"mean": -0.47, "standard_error": 0.073, "cells": 127, "mean_from_the_stack_with_no_layer": -0.209}, "r2SCAN": {"vacuum_step_hafnia_less_silica_eV": -1.576, "slab_gap_eV": 4.106, "highest_filled_state_shares": {"Si": 0.0, "O": 0.94, "Hf": 0.02, "Y": 0.02, "La": 0.02}, "lowest_empty_state_shares": {"Si": 0.0, "O": 0.39, "Hf": 0.61, "Y": 0.0, "La": 0.0}, "threshold_shift_V": 0.204, "largest_force_left_eV_per_angstrom": 0.787, "dopants": {"La": {"effective_coordination_number": 4.86, "oxygen_bond_angstrom": 2.403, "share_of_its_oxygens_on_Si": 0.44, "share_of_its_oxygens_on_Hf": 0.44}, "Y": {"effective_coordination_number": 5.67, "oxygen_bond_angstrom": 2.27, "share_of_its_oxygens_on_Si": 0.24, "share_of_its_oxygens_on_Hf": 0.67}}, "Si_O_Si_bridges": 44, "oxygens_on_one_Si": 8, "O_O_bonds": 0}, "structure_from_the_learned_potentials": {"cell_angstrom": [10.5, 10.5, 29.0], "elements": "Si Si Si O Si O Si O O O O Si Si Si Si O O Si O Si Si O O Si O Si O O Si O O Si O Si O Si Si O Si Si Si O O O O O O O O Si O O O O Si O O O O O O O O O O O O O O O O O O Hf Hf O O O O O O O O O Hf O O O O O O O O Hf O O O Hf O Hf O O Hf O Hf Hf Hf O O O Hf O O Hf Hf O O Hf O O Hf Hf O O O Hf Hf O O Hf Hf O Hf O O O O Hf Hf O O Hf O O O Y Y O O O O Y O O O La O Y La O La O La O", "tags": "10111100011101110101110110100110100001000111000001010100100100000101011121111211211122212221211122121122112222222211222211212111121121211212122111111111111111111111", "positions_angstrom": [[3.993, 6.166, 10.895], [4.583, 10.281, 6.053], [6.413, 7.391, 11.161], [1.832, 9.356, 11.204], [0.608, 8.453, 11.754], [8.129, 3.763, 10.042], [7.96, 3.932, 8.438], [3.571, 0.845, 5.295], [2.392, 4.998, 7.557], [0.162, 3.843, 10.592], [6.265, 6.92, 9.601], [7.563, 5.092, 13.173], [2.43, 1.911, 5.812], [1.86, 5.689, 13.027], [4.378, 3.323, 10.24], [3.079, 0.715, 9.84], [4.439, 0.126, 7.656], [1.43, 3.201, 11.376], [9.932, 1.533, 7.311], [9.253, 4.608, 10.826], [2.488, 0.359, 11.32], [4.833, 4.879, 10.304], [4.771, 2.489, 8.834], [5.721, 2.473, 12.965], [5.027, 2.572, 11.493], [3.667, 1.329, 8.457], [3.058, 6.616, 9.678], [2.744, 3.464, 5.384], [8.448, 7.494, 6.61], [1.871, 3.756, 17.849], [2.059, 5.856, 14.617], [3.612, 7.319, 6.34], [3.246, 5.68, 12.23], [7.721, 10.218, 5.871], [0.664, 5.128, 5.691], [2.115, 6.365, 8.388], [6.062, 6.389, 8.078], [1.338, 1.581, 11.642], [2.249, 4.91, 5.932], [8.604, 1.15, 8.165], [9.87, 1.815, 5.707], [3.45, 0.287, 12.572], [10.136, 8.342, 10.43], [0.944, 6.936, 12.396], [9.361, 3.34, 5.37], [0.924, 1.578, 5.242], [7.606, 2.42, 7.98], [9.434, 7.773, 7.888], [8.337, 8.736, 5.569], [9.875, 7.18, 9.328], [4.711, 6.505, 7.218], [2.747, 3.421, 10.45], [7.852, 10.403, 7.484], [8.948, 4.632, 12.41], [9.651, 4.77, 6.114], [9.295, 4.494, 7.686], [0.672, 6.315, 9.01], [6.132, 10.405, 5.526], [3.072, 6.178, 5.284], [7.017, 6.325, 12.27], [4.128, 8.732, 5.754], [7.008, 7.414, 7.304], [8.808, 6.131, 5.779], [6.715, 4.896, 8.068], [2.352, 7.602, 7.35], [10.333, 9.318, 12.866], [8.712, 0.802, 5.128], [4.818, 7.422, 11.501], [2.51, 1.845, 7.439], [8.883, 0.817, 9.708], [7.137, 8.789, 11.344], [9.02, 6.086, 10.168], [8.622, 1.705, 23.799], [3.01, 6.905, 19.757], [8.481, 10.458, 19.73], [4.307, 7.296, 18.128], [6.853, 1.982, 16.716], [8.592, 3.456, 21.844], [4.665, 2.29, 14.206], [9.47, 5.248, 20.059], [0.938, 8.691, 23.872], [1.966, 8.665, 19.913], [7.101, 10.217, 18.116], [1.909, 5.134, 20.01], [4.747, 5.193, 22.328], [8.626, 8.697, 23.808], [8.59, 10.444, 21.852], [4.5, 3.269, 18.064], [5.867, 3.446, 22.032], [3.377, 1.698, 23.811], [8.595, 6.955, 21.843], [4.492, 8.704, 20.254], [0.622, 6.949, 22.043], [3.065, 3.415, 19.637], [4.522, 5.251, 19.963], [1.968, 1.745, 19.656], [3.378, 8.688, 23.799], [7.336, 6.946, 23.425], [1.893, 1.667, 15.837], [10.002, 5.201, 22.33], [10.202, 5.109, 16.458], [9.718, 3.35, 18.242], [7.331, 3.451, 23.425], [3.343, 6.927, 21.851], [8.452, 7.121, 19.706], [3.059, 0.006, 19.671], [10.002, 8.696, 22.342], [3.337, 10.45, 21.854], [3.338, 3.437, 21.845], [3.376, 5.184, 23.805], [10.003, 1.699, 22.337], [0.936, 1.699, 23.867], [0.933, 5.199, 23.863], [7.334, 10.448, 23.433], [5.76, 8.711, 18.716], [6.825, 6.877, 18.444], [0.615, 3.449, 22.046], [2.087, 10.444, 23.442], [6.187, 8.694, 23.856], [0.616, 10.446, 22.059], [8.467, 3.303, 19.767], [5.447, 5.305, 18.116], [6.182, 5.197, 23.854], [9.287, 9.36, 15.422], [8.623, 5.205, 23.795], [0.424, 5.16, 18.334], [8.082, 0.16, 16.311], [9.435, 1.707, 15.956], [9.678, 10.317, 18.07], [2.086, 6.94, 23.435], [0.613, 8.706, 18.33], [9.779, 8.71, 20.148], [4.746, 1.698, 22.334], [9.632, 7.136, 18.084], [6.184, 1.704, 23.858], [9.667, 1.644, 20.237], [7.238, 8.754, 20.119], [4.754, 8.692, 22.332], [5.752, 1.629, 18.357], [5.862, 10.448, 22.048], [1.74, 6.792, 18.115], [2.086, 3.445, 23.433], [5.868, 6.943, 22.034], [7.152, 4.174, 18.387], [4.492, 5.395, 16.377], [8.448, 3.591, 16.326], [4.871, 10.457, 14.223], [7.197, 1.694, 19.747], [0.994, 8.288, 16.274], [6.532, 3.856, 13.203], [1.423, 4.096, 12.775], [0.681, 1.686, 17.711], [4.578, 10.439, 18.261], [6.547, 9.879, 15.384], [3.332, 9.109, 15.066], [8.419, 0.033, 11.705], [1.845, 10.271, 17.993], [3.02, 7.279, 16.148], [3.146, 3.55, 15.652], [4.466, 1.719, 20.184], [1.176, 10.187, 14.875], [7.971, 5.379, 14.714], [9.584, 7.117, 15.466], [6.642, 1.14, 12.945]]}, "structure_after_r2SCAN": {"cell_angstrom": [10.5, 10.5, 29.0], "elements": "Si Si Si O Si O Si O O O O Si Si Si Si O O Si O Si Si O O Si O Si O O Si O O Si O Si O Si Si O Si Si Si O O O O O O O O Si O O O O Si O O O O O O O O O O O O O O O O O O Hf Hf O O O O O O O O O Hf O O O O O O O O Hf O O O Hf O Hf O O Hf O Hf Hf Hf O O O Hf O O Hf Hf O O Hf O O Hf Hf O O O Hf Hf O O Hf Hf O Hf O O O O Hf Hf O O Hf O O O Y Y O O O O Y O O O La O Y La O La O La O", "tags": "10111100011101110101110110100110100001000111000001010100100100000101011121111211211122212221211122121122112222222211222211212111121121211212122111111111111111111111", "positions_angstrom": [[4.012, 6.204, 10.836], [4.583, 10.281, 6.053], [6.276, 7.64, 11.064], [1.749, 9.483, 11.516], [0.572, 8.353, 11.669], [8.132, 3.806, 10.044], [7.96, 3.932, 8.438], [3.571, 0.845, 5.295], [2.392, 4.998, 7.557], [0.165, 3.873, 10.575], [6.148, 7.119, 9.527], [7.522, 5.426, 12.98], [2.43, 1.911, 5.812], [1.91, 5.723, 12.824], [4.442, 3.38, 10.203], [2.987, 0.658, 9.769], [4.439, 0.126, 7.656], [1.44, 3.231, 11.342], [9.932, 1.533, 7.311], [9.259, 4.661, 10.806], [2.485, 0.434, 11.286], [4.821, 4.958, 10.13], [4.771, 2.489, 8.834], [5.854, 2.732, 12.95], [5.271, 2.758, 11.426], [3.667, 1.329, 8.457], [2.976, 6.659, 9.711], [2.744, 3.464, 5.384], [8.448, 7.494, 6.61], [1.874, 4.61, 17.231], [2.084, 6.121, 14.351], [3.612, 7.319, 6.34], [3.387, 5.559, 12.178], [7.721, 10.218, 5.871], [0.664, 5.128, 5.691], [2.115, 6.365, 8.388], [6.062, 6.389, 8.078], [1.277, 1.606, 11.647], [2.249, 4.91, 5.932], [8.604, 1.15, 8.165], [9.87, 1.815, 5.707], [3.541, 0.56, 12.454], [10.292, 8.409, 10.238], [1.076, 6.814, 11.949], [9.361, 3.34, 5.37], [0.924, 1.578, 5.242], [7.606, 2.42, 7.98], [9.434, 7.773, 7.888], [8.337, 8.736, 5.569], [9.919, 7.167, 9.275], [4.711, 6.505, 7.218], [2.811, 3.357, 10.482], [7.852, 10.403, 7.484], [8.904, 4.754, 12.382], [9.651, 4.77, 6.114], [9.295, 4.494, 7.686], [0.643, 6.223, 8.915], [6.132, 10.405, 5.526], [3.072, 6.178, 5.284], [6.964, 6.452, 11.917], [4.128, 8.732, 5.754], [7.008, 7.414, 7.304], [8.808, 6.131, 5.779], [6.715, 4.896, 8.068], [2.352, 7.602, 7.35], [10.049, 8.804, 12.82], [8.712, 0.802, 5.128], [4.7, 7.54, 11.45], [2.51, 1.845, 7.439], [8.923, 0.854, 9.708], [6.907, 9.037, 11.472], [9.047, 6.141, 10.162], [8.637, 2.596, 23.133], [3.056, 7.797, 19.118], [8.479, 11.35, 19.099], [4.289, 8.075, 17.466], [6.845, 2.796, 16.038], [8.606, 4.346, 21.179], [4.718, 2.426, 14.066], [9.487, 6.14, 19.422], [0.952, 9.582, 23.207], [1.99, 9.529, 19.303], [7.076, 11.318, 17.623], [1.942, 6.017, 19.38], [4.761, 6.084, 21.663], [8.64, 9.588, 23.143], [8.604, 11.335, 21.187], [4.512, 4.142, 17.46], [5.881, 4.337, 21.367], [3.391, 2.588, 23.145], [8.609, 7.846, 21.178], [4.566, 9.606, 19.492], [0.636, 7.84, 21.378], [3.072, 4.293, 19.014], [4.558, 6.109, 19.36], [2.023, 2.596, 19.027], [3.392, 9.579, 23.133], [7.35, 7.837, 22.759], [1.909, 2.389, 15.333], [10.016, 6.092, 21.664], [10.106, 6.1, 15.91], [9.765, 4.24, 17.648], [7.345, 4.341, 22.759], [3.357, 7.817, 21.185], [8.405, 8.01, 19.07], [3.106, 0.835, 18.998], [10.017, 9.587, 21.676], [3.351, 11.341, 21.188], [3.352, 4.328, 21.179], [3.39, 6.075, 23.139], [10.017, 2.589, 21.671], [0.95, 2.59, 23.202], [0.947, 6.09, 23.197], [7.348, 11.339, 22.767], [5.811, 9.615, 17.8], [6.829, 7.694, 17.787], [0.629, 4.339, 21.381], [2.101, 11.335, 22.777], [6.201, 9.585, 23.191], [0.63, 11.337, 21.393], [8.491, 4.189, 19.144], [5.47, 6.161, 17.491], [6.196, 6.088, 23.188], [9.077, 10.579, 14.346], [8.637, 6.096, 23.13], [0.425, 6.003, 17.712], [8.116, 1.105, 15.732], [9.473, 2.605, 15.498], [9.582, 11.103, 17.305], [2.1, 7.831, 22.77], [0.592, 9.539, 17.734], [9.782, 9.628, 19.518], [4.76, 2.589, 21.669], [9.551, 8.098, 17.483], [6.198, 2.594, 23.192], [9.719, 2.505, 19.544], [7.23, 9.642, 19.336], [4.768, 9.583, 21.666], [5.804, 2.516, 17.808], [5.876, 11.338, 21.383], [1.686, 7.684, 17.531], [2.101, 4.335, 22.768], [5.882, 7.834, 21.368], [7.165, 4.979, 17.762], [4.585, 6.182, 15.739], [8.468, 4.474, 15.803], [5.095, 10.611, 14.037], [7.219, 2.63, 19.242], [0.767, 9.142, 15.669], [6.504, 4.19, 13.279], [1.449, 4.138, 12.718], [0.663, 2.538, 17.148], [4.562, 11.381, 17.532], [6.541, 9.92, 15.629], [3.352, 9.64, 14.776], [8.504, 0.139, 11.799], [1.799, 11.111, 17.382], [2.922, 7.791, 15.629], [3.414, 4.093, 15.234], [4.507, 2.582, 19.542], [1.395, 10.925, 14.388], [7.87, 6.079, 14.388], [9.198, 8.136, 15.009], [6.864, 1.455, 13.092]]}, "run_times": ["melt and quench of 2 cells with the learned potential PET-MAD, 64 runs (164 atoms): 2,555 to 6,030 s each on 4 vCPUs (AMD EPYC, Intel Xeon).", "r²SCAN relaxation, 128 runs (164 atoms): 91 to 1,056 s each on 16 vCPUs (AMD EPYC, Intel Xeon).", "HSE06 single point, 4 runs (164 atoms): 394 to 1,043 s each on 16 vCPUs (AMD EPYC, Intel Xeon)."]}